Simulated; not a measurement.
{"formula": "Ca2SnGe2", "space_group": "P4/mbm", "property": "vacancy", "of": {"defect": "Ge vacancy", "charge": 0}, "method": {"name": "r²SCAN supercell, relaxed in a fixed cell", "program": "dft", "known_error": "In 25 pure metals the vacancy's energy was 0.3 eV from the measured one on average and up to 1.1 eV off; no alloy or metallic compound was checked, and of magnetic compounds only two oxides, whose O vacancies were 0.3 and 0.9 eV too high."}, "notes": ["It is in a supercell of 60 atoms that repeats every 10.5 Å.", "Its cell was run without spin, so no moment was looked for.", "In the compound the chemical potential of Ge is at most its element's, and wherever it is lower, the vacancy costs less by as much.", "The values leave out spin–orbit coupling."], "caution": "Some of these results are doubtful; see the notes after them.", "values": {"formation_energy_with_its_atom_put_in_its_element_eV": 0.67, "the_same_with_no_atom_moved_eV": 0.82, "element_as": "Ge (space group Fd-3m)", "change_of_net_moment_muB": null}, "structure": {"cell": {"a": 7.414, "c": 4.457}, "sites": [["Ca", "4g", 0.1773, 0.6773, 0], ["Sn", "2b", 0, 0, 0.5], ["Ge", "4h", 0.381, 0.881, 0.5]], "relaxed_in": "r²SCAN", "starting_structure": "a calculated one from the Materials Project"}, "ground_state": {"method": "r²SCAN", "program": "dft", "energy_above_hull_meV_per_atom": 19, "magnetic_order": "none"}, "notes_on_the_results": {"notes": ["The energy with no atom moved is rough, since it adds the gain by relaxing as found on the relaxation's coarser k-points.", "Relaxing moves the nearest atoms: 1 Ge by 0.20 Å inwards; 2 Sn by 0.05 Å outwards.", "The final run's finer k-points raised the vacancy's energy by 0.08 eV, which is included. A learned potential (PET-OMat) gave DFT its first guess, and found no other low minimum by pushing the atoms around this vacancy."]}, "run_times": {"this_property": ["The learned potential PET-OMat, relaxations of a supercell with a vacancy (59 atoms, 1 defect position): 21 s on 16 vCPUs (AMD EPYC).", "r²SCAN relaxation in a fixed cell, 2 runs (18 k-points, 4 steps): 93 s (60 atoms) and 2.6 min (59 atoms) on 16 vCPUs (Intel Xeon).", "r²SCAN single point, 2 runs (10 atoms): 16 s (108 k-points) and 36 s (576 k-points) on 4 vCPUs (Intel Xeon).", "r²SCAN single point, 2 runs (59 atoms): 90 s (18 k-points) and 4.2 min (96 k-points) on 16 vCPUs (Intel Xeon).", "Together these used 2.8 vCPU-hours.", "Its runs, timed or not, include those on the perfect crystal, but not any shared ones behind its element's energy."]}}